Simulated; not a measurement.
{"formula": "PdCrF6", "space_group": "P-1", "property": "magnetic ground state among collinear orders", "method": {"name": "r²SCAN+U (U = 1 eV on Cr)", "program": "dft", "known_error": "On oxides and halides with a U in our tests, it told rightly whether a magnet has a net moment or is an antiferromagnet in 158 of 184, missed measured ordered moments by 0.3 μB on average, and gave an order to 10 of 11 that really have none. Its competing phases and elements may have used one too. Put on one zero, their energies agreed within 0.13 meV per atom in nine of ten, but about one magnetic run in fifty ended in another state."}, "notes": ["The moments are spins alone, and a site's is that within a sphere whose radius is about 0.4 of its atom's shortest bond.", "A label such as F3 counts that element's sites, in the structure's order."], "caution": "Some of these results are doubtful; see the notes after them.", "structure": {"cell": {"a": 4.885, "b": 4.906, "c": 5.301, "alpha": 63.32, "beta": 89.68, "gamma": 61.19}, "sites": [["Pd", "1a", 0, 0, 0], ["Cr", "1f", 0.5, 0, 0.5], ["F", "2i", 0.1105, 0.1503, 0.253], ["F", "2i", 0.2517, 0.1565, 0.7422], ["F", "2i", 0.4269, 0.4607, 0.2674]], "relaxed_in": "r²SCAN+U (U = 1 eV on Cr)", "starting_structure": "a calculated one, made by putting other elements into a structure from the Materials Project or the Crystallography Open Database and relaxing it with the learned potential PET-OMat"}, "values": {"magnetic_order": "antiferromagnetic", "kind_of_order_is_decided_in_this_method": true, "net_moment_μB_per_formula_unit": 0.0, "site_moments_μB": {"Pd": [0.69, -0.69], "Cr": [2.29, -2.29], "F3": [0.08, -0.08]}, "list_of_orders": [{"order": "the ground state's order (spins opposed in none of the Cr–Pd pairs at 3.60 Å, none at 3.61 Å, all at 3.75 Å and none of the Pd–Pd pairs at 4.89 Å)", "energy_meV_per_magnetic_atom": -28}, {"order": "spins opposed in none of the Cr–Pd pairs at 3.60 Å, all at 3.61 Å, all at 3.75 Å and all of the Pd–Pd pairs at 4.89 Å", "energy_meV_per_magnetic_atom": -25}, {"order": "spins opposed in all of the Cr–Pd pairs at 3.60 Å, none at 3.61 Å, all at 3.75 Å and all of the Pd–Pd pairs at 4.89 Å", "energy_meV_per_magnetic_atom": -24}, {"order": "Cr opposed to Pd (spins opposed in all of the Cr–Pd pairs at 3.60 Å, all at 3.61 Å, all at 3.75 Å and none of the Pd–Pd pairs at 4.89 Å)", "energy_meV_per_magnetic_atom": -19.2}, {"order": "parallel spins", "energy_meV_per_magnetic_atom": 0}]}, "ground_state": {"method": "r²SCAN+U", "program": "dft", "energy_above_hull_meV_per_atom": 42}, "notes_on_the_results": {"notes": ["By their coarse meshes of k-points, the list's energies can be several meV off.", "Spins are parallel out to 3.61 Å, and opposed in all of the Cr–Pd pairs at 3.73 Å and in none of the Cr–Cr pairs at 4.89 Å. The spins form alternating (010) layers, 3.7 Å apart.", "This is the lowest state found from 13 collinear starts. The list's distances and energies, per Pd or Cr atom, are from rougher runs with fewer k-points, on the structure relaxed from parallel spins. With the two compared states relaxed and with the full k-points, this state lies 31 meV per Pd or Cr atom below parallel spins. The list leaves out further states, from −10.7 up.", "The crystal has moments on Pd, which has no U, and in our tests on such compounds the gap in r²SCAN+U was typically a third of HSE06's."]}}